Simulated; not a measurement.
{"formula": "SrNi4P2", "space_group": "R-3m", "property": "magnetic ground state among collinear orders", "method": {"name": "r²SCAN", "program": "dft", "known_error": "On metals of V to Ni other than oxides and halides in our tests, it told rightly whether a magnet has a net moment or is an antiferromagnet in 82 of 96, made strong magnets' net moments 14% too large on average, and gave moments to 13 of 22 that have no magnetic order. Its competing phases and elements may have used any of our builds. Put on one zero, their energies agreed within 0.13 meV per atom in nine of ten, but about one magnetic run in fifty ended in another state."}, "notes": ["The moments are spins alone, and a site's is that within a sphere whose radius is about 0.4 of its atom's shortest bond.", "A label such as Ni1 counts that element's sites, in the structure's order.", "Plain r²SCAN's moments in the antiferromagnetic metals that we tested were about right where the measured ones are large, but 1 to 2 μB too high where those are about 2 μB or less. Plain r²SCAN also gives moments, small or large, to many metals that have no magnetic order."], "caution": "Some of these results are doubtful; see the notes after them.", "values": {"magnetic_order": "antiferromagnetic", "kind_of_order_is_decided_in_this_method": false, "net_moment_μB_per_formula_unit": 0.0, "site_moments_μB": {"Ni1": [0.25, -0.25], "Ni2": [0.27, -0.27], "P": [0.04, -0.04]}, "list_of_orders": [{"order": "the ground state's order (spins opposed in all of the Ni2–Ni2 pairs at 5.30 Å)", "energy_meV_per_magnetic_atom": -0.2}, {"order": "parallel spins", "energy_meV_per_magnetic_atom": 0}, {"order": "no moments", "energy_meV_per_magnetic_atom": 6.7}]}, "structure": {"cell": {"a": 3.873, "c": 23.265}, "sites": [["Sr", "3a", 0, 0, 0], ["Ni", "6c", 0, 0, 0.1431], ["Ni", "6c", 0, 0, 0.4368], ["P", "6c", 0, 0, 0.2384]], "relaxed_in": "r²SCAN", "starting_structure": "a calculated one from the Alexandria database"}, "ground_state": {"method": "r²SCAN", "program": "dft", "energy_above_hull_meV_per_atom": 69}, "notes_on_the_results": {"notes": ["By their coarse meshes of k-points, the list's energies can be several meV off.", "The magnetic order is undecided, since the lowest states are too close to rank with confidence. One of them has a net moment of 1.3 μB per formula unit, and the values are for another. Spins are parallel out to 4.91 Å, and opposed in all of the Ni2–Ni2 pairs at 5.31 Å and in none of the Ni1–Ni2 pairs at 5.99 Å. DFT often gives a metal weak moments that the real one lacks, so this one's may not be real.", "This is the lowest state found from 19 collinear starts. The list's distances and energies, per Ni, are from rougher runs with fewer k-points, on the structure relaxed from parallel spins. With the two compared states relaxed and with the full k-points, this state lies 0.6 meV per Ni below parallel spins."]}}